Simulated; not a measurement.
{"formula": "CaCo2ZnGe2", "space_group": "P-3m1", "property": "optical response and colour of a metal", "method": {"name": "r²SCAN", "program": "dft", "known_error": "In our tests on 21 metals, its reflectance near 633 nm missed the measured one by 4 percentage points in the median, but by 19 to 28 in copper, TiN and AuAl₂, and in an earlier test by 38 in VN."}, "notes": ["The spectrum is that of independent particles, without local fields or spin–orbit coupling. The free electrons' damping isn't calculated, but taken as 0.1 eV. The transitions between bands are smeared by 0.1 eV, and their lifetimes, which would smooth peaks and dips, are left out.", "A reflectance is a flat surface's at normal incidence, and the colour is that of its mirror reflection in daylight. They and ε are means over polarisations. The film is free-standing and has that mean ε, and the sunlight is AM1.5G. The sphere is far smaller than the wavelength, and a value for a range is a mean over photon energy.", "These are the figures of the magnetic order that is given, and can change much with that order. The plasma energy and colour can be far off if the moments are false.", "The lowest plasmon is taken as the first energy at which ε₁ rises through zero with an ε₂ under 2, or under 5 if that zero is sharp. The strongest peak of energy loss can lie far higher. Over 8 eV ε₁ often grazes zero, so the plasmon can be many eV wide, and another zero could have counted. Its energy hasn't been tested against measurement.", "The remaining notes are on the crystal's structure and ground state.", "r²SCAN puts the magnetic metals Cr, Fe and Co too low in energy beside many of their compounds, so one that has been made can seem unstable, most of all where that element is among its competing phases.", "r²SCAN can give a metal moments that are too large, or that the real one lacks, and can choose the wrong order."], "structure": {"cell": {"a": 4.02, "c": 6.908}, "sites": [["Ca", "1a", 0, 0, 0], ["Co", "2d", "1/3", "2/3", 0.369], ["Zn", "1b", 0, 0, 0.5], ["Ge", "2d", "1/3", "2/3", 0.7157]], "relaxed_in": "r²SCAN", "starting_structure": "a calculated one from the Alexandria database"}, "values": {"unscreened_plasma_energy_of_free_electrons_eV": 4.35, "least_unscreened_plasma_energy_over_polarisations_eV": 2.29, "polarisation_of_plasmon_and_onset": "across c", "lowest_plasmon_eV": 15.74, "interband_onset_eV": null, "reflectance_percent": {"450 nm": 39, "550 nm": 50, "633 nm": 53, "650 nm": 54}, "permittivity_at_633_nm": {"ε1": -2.2, "ε2": 15}, "interband_ε2": {"0.5 eV": 41, "0.75 eV": 22, "1 eV": 14, "1.25 eV": 17, "1.5 eV": 23, "2 eV": 14, "3 eV": 7.5, "5 eV": 7.9}, "plasmonic_quality_−ε1/ε2_at_633_nm": 0.15, "colour_CIELAB": {"L*": 76, "a*": 0, "b*": 10, "C*": 10}, "sunlight_absorbed_by_an_opaque_piece_percent": 48, "daylight_through_a_10_nm_film_percent": 35, "width_of_hyperbolic_range_eV": 0.0, "absorption_of_a_small_sphere_in_water_um2_per_um3": {"400 to 700 nm": 21, "700 to 1350 nm": 6.0}, "mean_interband_ε2_from_800_to_2500_nm": 22}, "ground_state": {"method": "r²SCAN", "program": "dft", "energy_above_hull_meV_per_atom": 49, "magnetic_order": "ferromagnetic"}, "notes_on_the_results": {"notes": ["The free electrons' plasma energy is 4.35 eV (5.1 across c and 2.3 along c). The plasmon is given for light polarised across c, where the crystal conducts best. That polarisation's ε₁ first rises through zero at 1.28 eV, but with an ε₂ of 23 that is too damped to count as a plasmon. The lowest zero that is sharp, or has little loss, is the plasmon at 15.74 eV.", "Up to 8 eV, the mean ε₂ of the transitions between bands has local peaks of 42 at 0.5 eV, 23 at 1.5 eV and 8.9 at 6.1 eV. For light polarised across c, the ε₂ of the transitions between bands is already over 1 at 0.3 eV, the lowest energy that is looked at, so no onset is given. A clear window, in which it stays under 1 just above the plasmon, is looked for only where the plasmon lies under 5 eV.", "At 633 nm, by axis, ε is −6.5 + 16i across c and 6.2 + 13i along c. Depending on the polarisation, it reflects 59% across c and 41% along c, a contrast of 18 points.", "The absorption of a small sphere of it in water has no strong, clear peak between 0.5 and 5 eV, but rises to 44 μm² per μm³ by 5 eV. The sphere's plasmon needs ε₁ near −3.5 and a small ε₂.", "From 1.49 eV to 3.94 eV, ε₁ is negative for one polarisation and positive for another, and that is the widest of several such stretches. But to count as hyperbolic it has to be larger in size than ε₂ in both, and no such range is 0.05 eV wide. Within that stretch it comes nearest at 1.84 eV, where ε is −7.8 + 18i across c and 7.3 + 12i along c."]}, "run_times": {"this_property": ["r²SCAN single point with independent-particle optics (6 atoms, 1,152 k-points, 90 bands, k·p interpolation between the k-points, spin-polarised): 3.5 min on 4 vCPUs (Intel Xeon)."]}}